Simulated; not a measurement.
{"formula": "Sr2Pt3Al4Si", "space_group": "P-4m2", "property": "relaxed structure and formation energy", "method": {"name": "r²SCAN", "program": "our DFT code", "known_error": "On alloys and other crystals with few anions or none in our tests, it missed measured formation enthalpies by 0.05 eV per atom and volumes by 1.5% on average. Its competing phases and elements may have used any of our builds. Put on one zero, their energies agreed within 0.13 meV per atom in nine of ten, but about one magnetic run in fifty ended in another state."}, "notes": ["A learned potential took the relaxation's first steps, and DFT finished it. No distortion of lower symmetry was looked for, except any that an order of spins or orbitals brings, so the crystal may be unstable against one.", "The values with spin–orbit coupling rest on a further run, with no atom moved. All the others leave it out. In our tests on six compounds, our DFT code and VASP differed by 0.01 eV per atom on average in the coupling's effect on the formation energy.", "The hull is built from a list of measured and predicted phases of these elements, in the same method. Most of those were relaxed by a learned potential and then loosely by DFT, which in a few left the potential's cell as it was.", "In our tests the cohesive energies of 22 transition metals missed by 0.4 eV per atom on average, and a compound carries its elements' errors in proportion.", "The states at the Fermi level are averaged over about 0.1 eV.", "A label such as Pt1 counts that element's sites, in the structure's order.", "The formation energy is relative to fcc Sr (ferromagnetic in r²SCAN, unlike the real metal; the moments lower that metal by about 8 meV per Sr atom), fcc Pt, fcc Al and diamond Si.", "Our list of phases has no other structure of this formula, so none was compared."], "values": {"formation_energy_eV_per_atom": -0.881, "energy_above_hull_meV_per_atom": 112, "cohesive_energy_eV_per_atom": 4.85, "band_gap_eV": 0.0, "states_at_fermi_level_per_eV_per_atom": 0.46, "unenhanced_sommerfeld_coefficient_mJ_per_K2_per_mol_of_atoms": 1.08, "density_g_per_cm3": 7.55, "volume_Å3_per_atom": 19.73, "magnetic_order": "none", "formation_energy_with_spin_orbit_eV_per_atom": -0.866, "band_gap_with_spin_orbit_eV": 0.0, "states_at_fermi_level_with_spin_orbit_per_eV_per_atom": 0.43, "dimensions_of_bonding": 3, "is_polar": false, "nearest_neighbours_Å": {"Pt–Al": 2.54, "Al–Si": 2.57, "Sr–Al": 3.29}, "neighbours": {"Sr": "8 Al (4 at 3.29 and 4 at 3.45 Å), 6 Pt (4 at 3.34 and 2 at 3.38 Å) and 2 Si at 3.38 Å", "Pt1": "4 Al at 2.57 Å, 4 Si at 3.06 Å and 4 Sr at 3.38 Å [distorted cuboctahedron]", "Pt2": "5 Al (4 at 2.54 and 1 at 2.56 Å) and 4 Sr at 3.34 Å", "Al1 and Al2": "4 Pt at 2.54 Å, 4 Al at 3.06 Å and 4 Sr at 3.45 Å [distorted cuboctahedron]", "Al3": "3 Pt (1 at 2.56 and 2 at 2.57 Å), 2 Si at 2.57 Å and 4 Sr at 3.29 Å", "Si": "4 Al at 2.57 Å, 4 Pt at 3.06 Å and 4 Sr at 3.38 Å [distorted cuboctahedron]"}, "lowest_mixture_of_other_formulas": [{"formula": "SrPt3Al5", "space_group": "Pnma", "share_of_atoms": 0.36, "formation_energy_eV_per_atom": -1.017, "structure_is_by_analogy": true}, {"formula": "SrPtSi", "space_group": "P2_13", "share_of_atoms": 0.3, "formation_energy_eV_per_atom": -1.095, "structure_is_from": "the Materials Project"}, {"formula": "Sr2Pt3Al8", "space_group": "P4_2/nmc", "share_of_atoms": 0.26, "formation_energy_eV_per_atom": -0.875, "structure_is_from": "OQMD"}, {"formula": "SrPtAl2", "space_group": "Cmcm", "share_of_atoms": 0.08, "formation_energy_eV_per_atom": -0.888, "structure_is_by_analogy": true}], "energy_above_that_mixture_meV_per_atom": 112}, "structure": {"cell": {"a": 4.325, "c": 10.547}, "sites": [["Sr", "2g", 0, 0.5, 0.2457], ["Pt", "1a", 0, 0, 0], ["Pt", "2g", 0, 0.5, 0.6268], ["Al", "1c", 0.5, 0.5, 0.5], ["Al", "1d", 0, 0, 0.5], ["Al", "2g", 0, 0.5, 0.8692], ["Si", "1b", 0.5, 0.5, 0]], "relaxed_in": "r²SCAN", "before_relaxation": {"source": "a calculated one from the Alexandria database", "space_group": "P-4m2", "cell": {"a": 4.369, "c": 10.514}, "sites": [["Sr", "2g", 0, 0.5, 0.2444], ["Pt", "1a", 0, 0, 0], ["Pt", "2g", 0, 0.5, 0.6267], ["Al", "1c", 0.5, 0.5, 0.5], ["Al", "1d", 0, 0, 0.5], ["Al", "2g", 0, 0.5, 0.87], ["Si", "1b", 0.5, 0.5, 0]]}}, "notes_on_the_results": {"notes": ["No lower state came from starting with parallel spins."]}, "run_times": {"relaxation_and_ground_state": ["The learned potential PET-MAD, first guess at the structure, which DFT may not use (10 atoms): 16 s on 4 vCPUs (AMD EPYC).", "Our DFT code, r²SCAN single point, 5 runs (10 atoms): from 8 s (192 k-points, light settings) to 22 s (432 k-points) on 4 vCPUs (AMD EPYC), summing to 75 s.", "Our DFT code, r²SCAN relaxation, 2 runs (10 atoms): 14 s (196 k-points, 6 steps) and 15 s (432 k-points, 5 steps) on 16 vCPUs (AMD EPYC).", "Our DFT code, r²SCAN single point with band energies (10 atoms, 256 k-points, bands at 115 k-points): 10 s on 16 vCPUs (AMD EPYC).", "Our DFT code, r²SCAN single point with density of states (10 atoms, 147 k-points, 1,176-point k-mesh for the density of states): 9 s on 16 vCPUs (AMD EPYC).", "Our DFT code, r²SCAN+SOC single point with density of states (10 atoms, 147 k-points, 1,176-point k-mesh for the density of states): 29 s on 16 vCPUs (AMD EPYC).", "Together these used 27 vCPU-minutes."]}}